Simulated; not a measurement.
{"formula": "C8H12Li2N2O13", "space_group": "P2_1/m", "property": "Bader charges", "method": {"name": "r²SCAN+rVV10, with Bader's analysis of the density", "program": "our DFT code", "known_error": "In our tests on over 100 crystals, our DFT code's and VASP's mean charges of an element differed by 0.01 e in the median, and by about 0.3 e at most, in perchlorates, where our DFT code's match a calculation with all the electrons."}, "notes": ["Sites are numbered by element in the order of the structure's list, and are given only where an element's atoms differ by 0.05 e or more.", "A Bader charge is not an oxidation state: in a salt it's usually smaller, and in an alloy it also counts how the atoms share the space.", "Our own script averages the atoms' charges, and gives any maximum of the density on a bond between two like atoms of a non-metal or metalloid to those atoms.", "The remaining notes are on the crystal's structure and ground state.", "The gap in r²SCAN+rVV10 is typically 20 to 30% too narrow, by our tests."], "structure": {"cell": {"a": 6.543, "b": 11.661, "c": 8.536, "beta": 99.93}, "sites": [["Li", "2e", 0.1259, 0.25, 0.4483], ["Li", "2e", 0.6645, 0.25, 0.4406], ["C", "4f", 0.1733, 0.0469, 0.9102], ["C", "4f", 0.256, 0.1505, 0.0103], ["C", "4f", 0.3882, 0.1506, 0.1597], ["C", "4f", 0.4879, 0.0519, 0.2627], ["O", "2e", 0.4357, 0.25, 0.5849], ["O", "2e", 0.9117, 0.25, 0.2374], ["O", "2e", 0.9213, 0.25, 0.6016], ["O", "4f", 0.0666, 0.0641, 0.7788], ["O", "4f", 0.1594, 0.0857, 0.4214], ["O", "4f", 0.2192, 0.5537, 0.9656], ["O", "4f", 0.3823, 0.5757, 0.6204], ["O", "4f", 0.4383, 0.5526, 0.2212], ["N", "2e", 0.196, 0.25, 0.9416], ["N", "2e", 0.4489, 0.25, 0.2265], ["H", "4f", 0.0324, 0.6844, 0.3298], ["H", "4f", 0.0605, 0.0372, 0.3525], ["H", "4f", 0.1297, 0.6835, 0.8292], ["H", "4f", 0.2372, 0.0334, 0.4986], ["H", "4f", 0.3305, 0.5552, 0.1061], ["H", "4f", 0.4685, 0.1835, 0.6533]], "relaxed_in": "r²SCAN+rVV10", "starting_structure": "a measured one from the Crystallography Open Database"}, "values": {"mean_charges_e": {"Li": 0.91, "C": 1.19, "O": -1.26, "N": -1.26, "H": 0.63}, "charges_of_unlike_sites_e": {"C1": 1.77, "C2": 0.6, "C3": 0.61, "C4": 1.77, "O1": -1.26, "O2": -1.25, "O3": -1.32, "O4": -1.25, "O5": -1.28, "O6": -1.26, "O7": -1.25, "O8": -1.26, "N1": -1.23, "N2": -1.3}, "mean_basin_volumes_Å3": {"Li": 3.1, "C": 6.1, "O": 16.2, "N": 13.8, "H": 1.7}}, "ground_state": {"method": "r²SCAN+rVV10", "program": "our DFT code", "energy_above_hull_meV_per_atom": 116, "magnetic_order": "none"}, "notes_on_the_results": {"notes": ["The basins leave out 2% of the cell, where the density is under 0.001 electrons per bohr³.", "The remaining notes are on the crystal's structure and ground state.", "Its volume ends 7% smaller than in the measured structure from which it began. The calculation leaves out thermal and zero-point expansion."]}, "run_times": {"this_property": ["Our DFT code, r²SCAN+rVV10 single point with Bader charges (74 atoms, 60 k-points): 37 s on 16 vCPUs (AMD EPYC)."]}}